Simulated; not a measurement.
{"property": "capture of carriers at a defect's level", "host": "zinc-blende GaAs", "formula": "GaAs", "space_group": "F-43m", "defect": "B on a site of Ga next to a vacancy of As", "symbol": "B_Ga–v_As", "level": "(+3/+2)", "series": ["Capture at the levels of B_Ga–v_As in zinc-blende GaAs", "Capture at the (+3/+2) level of B_Ga in zinc-blende GaAs, alone and with a neighbouring defect", "Capture at the (+3/+2) level of v_As in zinc-blende GaAs, alone and with a neighbouring defect"], "method": "Every value is calculated by DFT, and not measured, in our plane-wave PAW DFT code. Each is under its method's name: the screened hybrid HSE06; DD-r²SCAN, which is r²SCAN with a share of 1/ε∞ = 0.086 of unscreened exact exchange; the middle-range hybrid HISS; or plain r²SCAN, whose gap is too narrow. The cell has 216 sites, on r²SCAN's lattice, with one mean-value k-point and smooth cutoffs centred on 300 eV (HSE06 and HISS) and 360 eV (DD-r²SCAN and r²SCAN). The defect's runs and the band edges take large frozen cores for As. Each charge's start came from a search of many sites, shapes and spins in r²SCAN and HSE06, on an earlier build. HSE06 relaxed those starts. To find two states that a downhill path joins, one charge's structure is then given the other charge and relaxed. Each method relaxed both states at those spins, and followed each along the line through the minima, with closed shells kept unpolarised. Lower electronic states were searched for at both minima's structures, and not at the other points. The points take a looser SCF tolerance than the default, which moved a test's energy by under 0.2 meV. Where the carrier leaves its orbital on the defect, the difference of the two curves is extended as a straight line. Levels have Kumagai and Oba's correction (Phys. Rev. B 89, 195205), and count from that method's own band edges. The ions beyond the cell are added, as a second vibration that a point charge displaces, to the relaxation energies, Huang–Rhys factors, light, barriers and cross-sections. Cross-sections follow Alkauskas, Yan and Van de Walle (Phys. Rev. B 90, 075202), on each method's anharmonic curves. All take HSE06's electron–phonon coupling with the bands within 26 meV of the edge, uncorrected for the cell's charge, and a point charge's Sommerfeld factor at HSE06's harmonic mean mass. That analysis is by our own code. There is no spin–orbit coupling, dispersion term, vibrational entropy or narrowing of the gap by vibrations.", "lab_check": {"result": "This kind missed most of the marks that were set before it was compared with measurements. Only its levels passed. The figures are HSE06's, mostly for Si, Ge and GaN, and no gate oxide or silicon nitride was checked.", "levels": "Passed in HSE06 and DD-r²SCAN, and missed in the other two. 55 of 57 were found, and missed by 0.13 eV on average (10% of the gap), and by up to 0.67. DD-r²SCAN's missed by 0.13, HISS's by 0.18 and r²SCAN's by 0.28. Differences within a host missed by 0.14 eV, which is 90% of their mean size, though those over 0.2 eV had the right sign in 93% of pairs. The only three in oxides (Ga₂O₃ and ZnO) were all about 0.4 eV too shallow (34 to 71% of their depth). HSE06's gaps of GaN and AlN are 8% too narrow, and the other hybrids' 5 to 16% too wide. Oxides' gaps may be further off.", "relaxation_energies": "Missed. 20 were too large by 0.17 eV on average (53% of the measured mean), as an offset and not a factor, and the other hybrids' were larger still. In GaN about 0.07 eV of that comes from how the measured ones are defined. Changes within a host were good to 28%, and those over 0.1 eV had the right sign in 96% of pairs. Ten phonon energies were 37% too low, largely as they leave out the ions beyond the cell.", "light": "Missed. All 16 energies were too low, by 0.45 eV on average (17%; DD-r²SCAN's missed by 12% and HISS's by 11%) and by up to 1.3 in ZnO, though changes over 0.2 eV within a host all had the right sign. Ten widths in GaN were within 11% on average, but their order was unreliable.", "cross_sections": "Missed badly. 30 of 44 got a value. The 16 that release under three times their relaxation energy were off by a median factor of 10, and by up to 10⁵. The other 14 were off by a median factor of about 6,000, and by up to 10¹⁰ or more, nearly all too low, as were all 7 at attractive centres.", "barriers": "Missed. The cross-sections' own had a value for only 11, which missed by 0.02 eV on average, or as much as their size. Of the 16 classical barriers on the curves, 8 were under 0.1 eV, and the rest were 0.12 to 2.3 eV. So a high barrier or a small cross-section here doesn't show that the real capture is slow."}, "known_error": "A random sample, of 69 levels of 25 defects, was repeated in HSE06 in a cell about twice as large, at one k-point. In gaps over 2 eV the levels moved by 0.3% of the gap on average, the relaxation energies by 1.5% of their mean and the barriers by 5% of theirs. In narrower gaps those were 1.3%, 7% and 27%, the last mostly in a few cases. Cross-sections typically moved under twofold, but at worst by over 10⁵ (in Ge). By the later, fuller set of those repeats, about one in nine distances between the minima, and one in seven Huang–Rhys factors, moved by 10% or more. Searching 26 crossings in all coordinates changed their barriers by about 20% of their mean, and lowered 5 by over 0.1 eV. In a small cell, VASP's HSE06 repeated 172 sums of the two relaxation energies to 0.3% of their mean in the wider gaps, and to 0.5% in the narrower. In one more it ended in another electronic state, and was 55% higher. A barrier that rests on an extended curve is rough. Searching 61 defects again, with three times the random moves, found a lower state at 7 of their 183 stable charges (4%).", "definitions": "Q is the mass-weighted distance along the straight line from the higher charge's minimum (x = 0) to the lower's (x = 1). A charge's relaxation energy is its energy at the other's structure above its own minimum. Its phonon energy is from the cell's curvature along Q about that minimum, and its Huang–Rhys factor counts the phonons in its relaxation. A barrier on the curves is the least classical energy at which the two states meet, with the carrier at its band's edge. Tunnelling or a crossing off the line can make a real activation energy far lower, and a repulsive centre's field adds to it. Marcus's is (released − λ)²/4λ, for the mean relaxation energy λ, where the two are within twofold. A capture is inverted if it releases more than the final charge's relaxation energy. Light's energies are vertical ones, between the level and that band's edge. They're given where they lie in the gap and both charges keep the carrier on the defect, and don't show that it glows. A width is at half height, for a Gaussian. It takes one vibration along the line for all those in the cell, and so is narrower than they would give wherever soft and stiff ones both take part. A cross-section is for direct capture by many phonons alone, into one final structure, and is the coefficient over √(3kT/m), with the density-of-states mass. It leaves out capture through excited or hydrogen-like states, other vibrations, Auger capture and light, so a real one can be far larger. The carrier is taken to be in its band, though many oxides trap holes by themselves. A host's atom between the sites, with an empty site beside it, has sometimes just swung aside by about 1 Å, with its bonds whole. A small v is a vacancy.", "notes_with_values_in_HSE06_unless_they_name_another_method": ["Some of these results are doubtful; see the notes after them."], "band_gap_eV": {"HSE06": 1.35, "DD-r²SCAN": 1.35, "HISS": 1.72, "r²SCAN": 0.96}, "level_above_valence_band_eV": {"HSE06": 0.34, "DD-r²SCAN": 0.28, "HISS": 0.54, "r²SCAN": 0.05}, "distance_between_the_minima_u½Å": {"HSE06": 5.05, "DD-r²SCAN": 4.94, "HISS": 4.43, "r²SCAN": 5.03}, "longest_move_of_an_atom_Å": {"HSE06": 0.38, "DD-r²SCAN": 0.38, "HISS": 0.33, "r²SCAN": 0.38}, "part_of_each_relaxation_energy_from_ions_beyond_the_cell_eV": 0.01, "states": [{"charge": 3, "net_spin_μB": 0, "structure_in_HSE06": "One B lies 0.64 Å from a 4-fold site of Ga, with 3 As at 2.05 Å. A 4-fold site of As is empty, 3.10 Å from the B.", "relaxation_energy_eV": {"HSE06": 0.47, "DD-r²SCAN": 0.45, "HISS": 0.43, "r²SCAN": 0.43}, "phonon_energy_meV": {"HSE06": 12, "DD-r²SCAN": 12, "HISS": 13, "r²SCAN": 12}, "Huang_Rhys_factor": {"HSE06": 37.0, "DD-r²SCAN": 36.0, "HISS": 31.0, "r²SCAN": 35.0}}, {"charge": 2, "net_spin_μB": 1, "structure_in_HSE06": "One B lies 0.61 Å from a 4-fold site of Ga, with 3 As at 2.05 Å. A 4-fold site of As is empty, 3.06 Å from the B.", "relaxation_energy_eV": {"HSE06": 0.2, "DD-r²SCAN": 0.19, "HISS": 0.17, "r²SCAN": 0.2}, "phonon_energy_meV": {"HSE06": 10, "DD-r²SCAN": 10, "HISS": 10, "r²SCAN": 10}, "Huang_Rhys_factor": {"HSE06": 19.0, "DD-r²SCAN": 18.0, "HISS": 15.0, "r²SCAN": 19.0}}], "electron_capture": {"reaction": "B_Ga–v_As(+3) + e⁻ → B_Ga–v_As(+2)", "centre": "attractive", "energy_released_eV": {"HSE06": 1.01, "DD-r²SCAN": 1.07, "HISS": 1.18, "r²SCAN": 0.91}, "barrier_on_the_curves_eV": {"HSE06": "not found, as the level stops moving", "DD-r²SCAN": "not found, as the level stops moving", "HISS": "not found, as the level stops moving", "r²SCAN": "not found, as the level stops moving"}, "emitted_light_eV": {"HSE06": 0.81, "DD-r²SCAN": 0.88, "HISS": 1.01, "r²SCAN": 0.71}, "its_width_at_0_K_eV": {"HSE06": 0.08, "DD-r²SCAN": 0.08, "HISS": 0.08, "r²SCAN": 0.08}, "absorbed_light_that_frees_the_carrier_eV": {"HISS": 1.61}, "no_cross_section": "The curves give none."}, "hole_capture": {"reaction": "B_Ga–v_As(+2) + h⁺ → B_Ga–v_As(+3)", "centre": "repulsive", "energy_released_eV": {"HSE06": 0.34, "DD-r²SCAN": 0.28, "HISS": 0.54, "r²SCAN": 0.05}, "barrier_on_the_curves_eV": {"HSE06": 0.01, "DD-r²SCAN": 0.01, "HISS": 0.0, "r²SCAN": 0.06}, "emitted_light_eV": {"HISS": 0.11}, "absorbed_light_that_frees_the_carrier_eV": {"HSE06": 0.53, "DD-r²SCAN": 0.47, "HISS": 0.71, "r²SCAN": 0.25}, "direct_multiphonon_cross_section_at_300_K_cm²": {"HSE06": 4.1e-18, "DD-r²SCAN": 2.9e-18, "HISS": 5.3e-18, "r²SCAN": 2.1e-19}, "its_range_among_the_hybrids_in_decades": 0.3, "in_HSE06": {"coupling_eV_per_u½Å": 0.0015, "coupling_taken_at": "B_Ga–v_As(+3)", "Sommerfeld_factor_at_300_K": 0.019, "coefficient_at_300_K_cm³_per_s": 6.3e-11, "cross_section_cm²": {"150 K": 1.5e-18, "450 K": 5.8e-18}, "its_activation_energy_near_300_K_eV": 0.03}}, "agreement_between_methods": {"the_level_lies": {"in the gap's lower half": "HSE06, DD-r²SCAN, HISS and r²SCAN"}, "the_electron's_capture_is": {"inverted": "HSE06, DD-r²SCAN, HISS and r²SCAN"}, "the_hole's_capture_is": {"not inverted": "HSE06, DD-r²SCAN and r²SCAN", "inverted": "HISS"}, "range_of_λ_among_the_hybrids_as_percent_of_its_mean": 11}, "atoms_in_HSE06": {"orbital_that_takes_the_carrier": "By Löwdin's projections at x = 0.5 and one k-point, which can make like atoms differ, it has 20% on Ga2 (mostly p), 20% on Ga3 (mostly p), 13% on B1 (mostly p) and 12% on Ga1 (mostly p), and 10% on the half of the atoms that is furthest from the defect.", "bonds_and_near_distances_that_change_most_Å_from_+3_to_+2": ["Ga3–Ga2 4.863 → 4.206", "Ga1–Ga2 4.865 → 4.418", "Ga3–Ga1 4.865 → 4.418", "Ga3–As5 2.392 → 2.429", "As4–Ga2 2.392 → 2.429", "Ga3–As7 2.392 → 2.421", "Ga2–As6 2.393 → 2.421", "Ga2–As9 2.391 → 2.415", "Ga3–As8 2.391 → 2.415"], "shortest_distances_between_a_vacancy's_neighbours_Å": ["Ga–Ga 4.86 → 4.21 (4.01 in the perfect crystal)", "Ga–Ga 4.87 → 4.42 (4.01 in the perfect crystal)", "Ga–Ga 4.86 → 4.42 (4.01 in the perfect crystal)", "Ga–B 4.98 → 4.67 (4.01 in the perfect crystal)", "Ga–B 4.98 → 4.67 (4.01 in the perfect crystal)", "Ga–B 4.97 → 4.82 (4.01 in the perfect crystal)"], "columns": "atom | place at x = 0, in Å from the defect's middle | move to x = 1, in Å | moments at x = 0 and 1, in μB | Bader charges likewise", "nearest_atoms": ["B1 | -0.89 -0.90 -0.89 | 0.02 0.02 0.02 | 0.00 0.05 | 0.18 0.17", "As1 | -1.82 -1.82 0.68 | 0.00 0.01 0.00 | 0.00 0.01 | -0.61 -0.61", "As2 | 0.68 -1.82 -1.82 | 0.00 0.00 0.00 | 0.00 0.01 | -0.61 -0.61", "As3 | -1.82 0.68 -1.82 | 0.00 0.00 0.00 | 0.00 0.01 | -0.62 -0.62", "Ga1 | 2.62 -0.81 2.62 | -0.09 0.12 -0.09 | 0.00 0.09 | 0.77 0.72", "Ga2 | -0.81 2.63 2.62 | 0.24 -0.19 -0.22 | 0.00 0.21 | 0.76 0.63", "Ga3 | 2.62 2.63 -0.82 | -0.22 -0.19 0.24 | 0.00 0.21 | 0.76 0.63", "As4 | -1.96 0.85 3.73 | 0.05 0.03 -0.05 | 0.00 0.02 | -0.80 -0.79", "As5 | 3.73 0.85 -1.96 | -0.05 0.03 0.05 | 0.00 0.02 | -0.80 -0.79", "As6 | -1.97 3.74 0.84 | 0.03 -0.02 0.01 | 0.00 0.03 | -0.80 -0.79", "As7 | 0.84 3.74 -1.97 | 0.01 -0.02 0.03 | 0.00 0.03 | -0.80 -0.79", "As8 | 3.77 3.77 0.94 | -0.02 -0.01 -0.01 | 0.00 0.03 | -0.80 -0.79", "As9 | 0.94 3.77 3.77 | -0.01 -0.01 -0.02 | 0.00 0.03 | -0.80 -0.79"]}, "curves_in_HSE06": {"columns": "x | Q in u½Å | the cell's energy in eV above its own minimum, of B_Ga–v_As(+3) | of B_Ga–v_As(+2). Brackets mark a point that the curve leaves out, as one charge's electrons are changing their state there or before it, and a dash one that wasn't obtained.", "points": ["-2.33 | -11.78 | 2.591 | –", "-1.71 | -8.65 | 1.400 | (1.625)", "-1.13 | -5.69 | 0.603 | 0.898", "-0.55 | -2.78 | 0.142 | 0.422", "0.00 | 0.00 | 0.000 | 0.184", "0.25 | 1.26 | 0.029 | 0.117", "0.50 | 2.53 | 0.116 | 0.060", "0.75 | 3.79 | 0.258 | 0.017", "1.00 | 5.05 | 0.454 | 0.000", "1.73 | 8.74 | (1.188) | 0.185", "2.30 | 11.65 | – | (0.390)", "3.10 | 15.66 | – | (0.691)", "3.89 | 19.67 | – | (2.076)"]}, "host_crystal": {"primitive_cell_Å": ["2.8340 -2.8341 0.0000", "-2.8340 0.0000 -2.8340", "2.8340 2.8341 0.0000"], "supercell_matrix": [[3, 6, 3], [3, 0, 3], [3, 0, -3]], "nearest_image_Å": 17, "means_over_directions_in_r²SCAN": {"optical_permittivity": 11.67, "static_permittivity": 13.6, "mean_longitudinal_optical_phonon_meV": 36}, "masses_of_one_band_and_valley_in_HSE06": {"electron": {"density_of_states": 0.061, "harmonic_mean": 0.061}, "hole": {"density_of_states": 0.58, "harmonic_mean": 0.13}}}, "notes_on_the_results": {"notes_with_values_in_HSE06_unless_they_name_another_method": ["B_Ga–v_As(+2) is never the lowest charge (a negative U), by at least 0.23 eV: +3 and +1 are equal at 0.11 eV from the valence band's edge.", "In HSE06, DD-r²SCAN, HISS and r²SCAN the level stops moving along the line before it reaches the conduction band. An excited state, which an extended curve may follow, or other motions could still take it there, so this doesn't show that electrons are captured slowly.", "In this host bonds that should be equal can come out slightly unequal. "]}, "run_times": ["HSE06 relaxation and search for lower electronic states in our DFT code, 3 runs (215 atoms): 25 to 44 s each on one H100.", "HSE06 in our DFT code: both charges' relaxations, the points of both curves, and the searches for lower electronic states (215 atoms): 289 s on one H100.", "HSE06 relaxation of the perfect supercell, and band edges in the primitive cell, in our DFT code (216 atoms): 13 s on one H200.", "HSE06 electron–phonon couplings with the band edges in our DFT code (215 atoms): 187 s on one H100.", "DD-r²SCAN in our DFT code: both charges' relaxations, the points of both curves, and the searches for lower electronic states (215 atoms): 320 s on one H100.", "DD-r²SCAN relaxation of the perfect supercell, and band edges in the primitive cell, in our DFT code (216 atoms): 17 s on one H100.", "HISS in our DFT code: both charges' relaxations, the points of both curves, and the searches for lower electronic states (215 atoms): 293 s on one H100.", "HISS relaxation of the perfect supercell, and band edges in the primitive cell, in our DFT code (216 atoms): 24 s on one H100.", "r²SCAN in our DFT code: both charges' relaxations, the points of both curves, and the searches for lower electronic states (215 atoms): 2,052 s on 32 vCPUs (AMD EPYC 9755).", "r²SCAN relaxation of the perfect supercell, and band edges in the primitive cell, in our DFT code (216 atoms): 34 s on 32 vCPUs (AMD EPYC)."]}